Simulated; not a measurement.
{"formula": "MoO3", "space_group": "Pc", "property": "orbital make-up of the electronic states", "method": {"name": "r²SCAN, with Löwdin's projections of the states", "program": "our DFT code", "known_error": "In our tests on 61 crystals, our DFT code and VASP agreed within 0.05 eV on a centre and 1 point on a share nine times in ten, but another choice of orbitals often changes a share by 10 to 60% of itself, and typically moves a centre by 0.1 eV, or by 0.3 for an early metal's d and 0.7 for a metal's p."}, "notes": ["Our DFT code projects the states on free atoms' orbitals, made orthogonal by Löwdin's method, and our own script averages over energy, so counts and shares are approximate.", "A shell's centre is the mean energy of the middle 80% of its filled states, over all its element's atoms, and its marks are the means around their 10% and 90% points. Its count includes its share of the bonds, so a formally empty shell has one too.", "What a shell has below the lowest energy that is counted, as in the 2s bands of N, O and F, is left out, so its count can be short.", "Energies are from the valence-band top, and states are counted down to −12 eV. A shell may have gaps between its marks, so its centre is a mean and needn't be a level. Weight in a distant band can pull a mark far out, and the centre too.", "The shares of the highest filled and the lowest empty state are means over any states that are degenerate with them. Those within 0.3 eV can differ, since a flatter band nearby can outweigh that state.", "The rest of the states lies in shells that aren't named, such as most elements' outer s, or in no orbital, as between the atoms. Most metals' empty p shells aren't projected on, so their neighbours' counts and shares take in part of that weight.", "The remaining notes are on the crystal's structure and ground state.", "The gap in r²SCAN is typically 20 to 30% too narrow, by our tests."], "caution": "The crystal's structure or ground state is in some doubt; see the notes after the results.", "values": {"filled_shells": {"Mo 4d": {"electrons_per_atom": 3.3, "centre_eV": -4.16, "lower_mark_eV": -5.8, "upper_mark_eV": -2.4}, "O 2p": {"electrons_per_atom": 4.7, "centre_eV": -2.45, "lower_mark_eV": -5.2, "upper_mark_eV": -0.6}}, "shares_within_0.3_eV_of_the_valence_band_top_percent": {"O 2p": 99, "Mo 4d": 1, "the rest": 1}, "shares_within_0.3_eV_of_the_conduction_band_bottom_percent": {"Mo 4d": 67, "O 2p": 28, "the rest": 5}, "shares_of_the_highest_filled_state_percent": {"O 2p": 99, "the rest": 1}, "shares_of_the_lowest_empty_state_percent": {"Mo 4d": 68, "O 2p": 28, "the rest": 4}}, "structure": {"cell": {"a": 5.341, "b": 5.375, "c": 9.215, "beta": 124.83}, "sites": [["Mo", "2a", 0, 0.2418, 0], ["Mo", "2a", 0.4997, 0.2448, 0.4857], ["O", "2a", 0.2611, 0.4668, 0.4858], ["O", "2a", 0.3242, 0.0316, 0.9849], ["O", "2a", 0.3841, 0.2579, 0.264], ["O", "2a", 0.7641, 0.2426, 0.7688], ["O", "2a", 0.8202, 0.4669, 0.0487], ["O", "2a", 0.8862, 0.0355, 0.5488]], "relaxed_in": "r²SCAN", "starting_structure": "a calculated one from the Materials Project"}, "ground_state": {"method": "r²SCAN", "program": "our DFT code", "energy_above_hull_meV_per_atom": 15, "magnetic_order": "none"}, "notes_on_the_results": {"notes": ["The remaining notes are on the crystal's structure and ground state.", "The crystal's relaxation began in space group P1 with 16 atoms in the primitive cell, and ended within 0.03 Å of the higher symmetry of space group Pc.", "The crystal lies 15 meV per atom above another structure of this formula, one from the Materials Project in space group P2_1/c."]}, "run_times": {"this_property": ["Our DFT code, r²SCAN single point with density of states (16 atoms, 100 k-points, 968-point k-mesh for the density of states): 1.9 min on 16 vCPUs (Intel Xeon)."]}}